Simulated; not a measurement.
{"step": "RhCp(CO)2* → Rh(cyclo[CCHCHCHCH])(CO)2* + H*", "covered_by": "O*, 8 in the cell, or 5.1 a nm²", "abbreviations": {"Cp": "cyclopentadienyl, C5H5"}, "face": "Rh(111)", "about": "Part of a network of reactions for the thermal atomic layer deposition of Rh on itself. The slab was cut from the crystal at rev-vdW-DF2's lattice (a = 3.811 Å), and is 6.6 Å thick, with its lowest 50% of atoms held. In rev-vdW-DF2's tests of this slab with Cl, CO and an adatom, a finer k-mesh than the energies' moved an energy of adsorption by up to 0.01 eV (0.6%), a wider cell (where the site was the same) by 0.04 eV (2.1%), and more held layers by 0.06 eV (3.0%), where the percentages are of those energies' mean size. The clean slab has no moment in rev-vdW-DF2, but r²SCAN+rVV10 has a magnetic state that is 3 meV an atom lower, which isn't used.", "method": "Plane-wave PAW DFT in our DFT code. rev-vdW-DF2 made the structures and vibrations, from starts that learned potentials proposed, and r²SCAN+rVV10, optB88-vdW and RPBE are single points on those structures. optB88-vdW is close kin to rev-vdW-DF2, so their agreement shows little. RPBE has no dispersion, so it binds large fragments too weakly, to the slab and to each other. A star marks what is adsorbed. Energies are electronic, with no zero-point energy unless they say so. PET-MAD ran with D3 dispersion. The slab is Rh100, with its lowest 50 atoms held, in a cell of 1.57 nm² by 25 Å, with a dipole correction. Its k-mesh is 2×2 shifted for structures and 3×3 for energies, which are extrapolated from a Gaussian smearing of 0.2 eV. Each energy had a search for lower electronic states. rev-vdW-DF2's also tested for a magnet, and the other methods have spin only where it found one. In a bond or a structure the slab's atoms are marked (s) and the layer's (l), and z is from the slab's highest atom under the layer alone. Atoms count as bonded within 1.22 times the sum of their covalent radii plus 0.1 Å, and hollows of different stacking aren't told apart. Wavenumbers are with the slab held still, so by the reduced mass the stretch of a bond to one of its atoms is too low, by up to about half where that atom is much the lighter. The layer is held still too, so the stretch of a heavy atom's bond to one of its light atoms can be several times too low. The layer's copies are spectators, and whatever the equation names is added to them. Every structure has that same count, which stay whole on the slab but are arranged anew, and its energy is taken against the layer alone, as its own search arranged it, which needn't be the lowest way. What is added can squeeze the spectators into the rest of a small cell, which can cost more than on a wide face at this coverage. Only a metal atom that is added, bare or in a complex, may bond to spectators, and not if one of its ligands is their like. Any other bond to one counts as another species, and so as another step. Whether such a layer would form, or last at a process's temperature, isn't tested here. Each reactant and product is at its lowest found, in a cell of its own with the whole layer. But RhCp(CO)2* was sought by landing the free molecule, so a lower form may lie behind a barrier. A path may pass through such a form, and the values still count from the given one.", "the_layer_alone_in_rev-vdW-DF2": {"copies_by_their_bonds": {"O to 3 Rh": 8}}, "search": "The learned potential PET-MAD began 18 scans and 40 guesses with the bonds half made, tried tops in 64 further arrangements of the spectators, and refined the lowest. DFT tried 3 of its lowest paths, and a lower one may exist. Moves between sites, of the spectators too, are taken to be faster than the step.", "known_errors": ["Against 15 barriers of small molecules on Ru, Rh, Ir and NiAl, derived from measurements (three are those of functionals that match molecular beams, one of them RPBE), the mean absolute error was 0.41 eV (46% of the mean size) in rev-vdW-DF2, 0.50 (55%) in r²SCAN+rVV10, 0.35 (39%) in optB88-vdW and 0.16 (18%) in RPBE. On average rev-vdW-DF2 put the 7 from the gas 0.56 eV (77%) too low, the 5 splittings on the surface 0.29 eV (31%) too low and the 3 recombinations 0.28 eV (22%) too high. In rev-vdW-DF2, 29 differences between them of over 0.2 eV (0.87 on average) were 58% off, and 86% had the right sign. So rev-vdW-DF2 missed our pass mark (0.2 eV and 25%, with differences under 50% off and 85% right in sign). RPBE met it. Trends between faces are barely tested. No measured case had a halogen, a precursor or a large ligand, or was on Mo or a silicide.", "In all 26 whole reactions that were checked against tabulated enthalpies (of metal halides, carbonyls and RuO₄), all four methods put the way from the gaseous precursor to the film too far uphill, by a mean 1.6 to 1.9 eV a molecule (47% to 57% of the mean size). Their spread doesn't show this error, and how it's shared among the steps is unknown.", "That check is of clean faces. Among spectators only two values were checked, water's binding among O on Ru and CO's barrier to burning among O on Rh (with 0.44 of a layer, against the measured 0.5), and the mean absolute error was 0.18 eV (20% of the mean size) in rev-vdW-DF2, 0.33 (37%) in r²SCAN+rVV10, 0.18 (21%) in optB88-vdW and 0.27 (30%) in RPBE. These are too few for a pass.", "A lower arrangement may exist. A fragment that is no step's reactant has seldom had such a start.", "Of 161 random states and tops on covered faces, a search twice as long from another seed found one lower by over 0.1 eV for 29 (18%), by 1.12 eV at most, and only a higher one for 25. It found one for 1 of the 2 that had none.", "In 14 random cases with no spin in the narrower cells, VASP's r²SCAN+rVV10 gave the saddles' heights over their two ends within 0.008 eV of this program's on average (1.0% of their mean size), and 0.04 eV at worst."], "outcome": "The top is a saddle that was converged on DFT's forces, with a negative curvature along its mode. DFT relaxations from its two sides gave the structures before and after it. Those could stop at 0.05 eV/Å, so either may be a shelf and no true minimum.", "top_above_the_reactants_eV": {"covered": {"rev-vdW-DF2": 1.19, "r²SCAN+rVV10": 1.18, "optB88-vdW": 1.28, "RPBE": 1.49, "range": "0.31 eV, 24% of their mean size (0.10 eV without RPBE)"}, "clean": {"rev-vdW-DF2": 0.53, "r²SCAN+rVV10": 0.44, "optB88-vdW": 0.75, "RPBE": 1.17}}, "top_above_the_free_molecule_eV": {"covered": {"rev-vdW-DF2": -1.54, "r²SCAN+rVV10": -2.03, "optB88-vdW": -1.5, "RPBE": 0.72, "range": "2.75 eV, 190% of their mean size (0.53 eV without RPBE)", "signs": "differ, but only by RPBE's"}, "clean": {"rev-vdW-DF2": -2.64, "r²SCAN+rVV10": -3.2, "optB88-vdW": -2.43, "RPBE": -0.25}}, "rise_of_the_top_from_the_clean_face_eV": {"rev-vdW-DF2": 1.1, "r²SCAN+rVV10": 1.17, "optB88-vdW": 0.92, "RPBE": 0.97, "range": "0.25 eV, 24% of their mean size (0.25 eV without RPBE)", "signs": "agree"}, "entrance": "PET-MAD pressed the molecule through the layer onto the slab and lifted it off in several ways, and DFT relaxed only the highest point of the lowest one or two, with the height of its centre held and springs that keep its bonds from stretching far, which can raise it. A point whose layer then moved by over 0.8 Å is passed over, so the easiest way in may be lower. It lay 2.9 Å from the slab, and at -0.61 eV against the free molecule in rev-vdW-DF2. So no clear barrier over the gas was seen, but the potential may hide one further in.", "rates": {"about": "By transition-state theory, at kT/h over the highest in free energy of the top and the two sides, with no tunnelling, diffusion or count of equivalent paths. Where two fragments meet, a constant is per site, and is to be multiplied by both coverages. The adsorbate's atoms vibrate harmonically on a rigid slab, with imaginary modes and those under 50 cm⁻¹ raised to that, which understates the entropy of what is loosely bound. They leave out the layer's own vibrations and the entropy of its arrangements. The products apart have no energy here, so no rise to them is counted.", "°C": [200, 300, 400], "forward": {"rev-vdW-DF2_zero_point_change_to_the_top_eV": -0.17, "rev-vdW-DF2_prefactor_over_the_top_at_300_°C_per_s": "2.4e+12", "log10_rate_constant_per_s": {"rev-vdW-DF2": [1.5, 3.4, 4.8], "r²SCAN+rVV10": [1.6, 3.5, 4.9], "optB88-vdW": [0.6, 2.7, 4.2], "RPBE": [-1.7, 0.8, 2.6], "range": [3.3, 2.7, 2.3], "range_without_RPBE": [1.0, 0.8, 0.7]}}, "from_the_gas": {"about": "Of an ideal gas that is trapped at every collision, and then either leaves or takes this step, on 15 sites a nm². It assumes a free way to where the path begins, which may be a ready hole in the layer, so the real chance may be orders of magnitude lower.", "collisions_per_site_and_s_at_10_Pa": [5400.0, 4900.0, 4500.0], "log10_chance_per_collision_if_the_way_in_is_free": {"rev-vdW-DF2": [0.0, 0.0, 0.0], "r²SCAN+rVV10": [0.0, 0.0, 0.0], "optB88-vdW": [0.0, 0.0, 0.0], "RPBE": [-12.9, -11.6, -10.7], "range": [12.9, 11.6, 10.7], "range_without_RPBE": [0.0, 0.0, 0.0]}}}, "in_rev-vdW-DF2": {"apart": {"RhCp(CO)2*": "Rh to 3 Rh; C to 1 Rh (×2)"}, "along_the_path": {"before": {"eV_against_the_top_on_the_structures_mesh": -0.87, "parting_C4–H5_Å": 1.09, "bonded": "Rh to 3 Rh; C to 1 Rh (×2)"}, "top": {"eV_against_the_top_on_the_structures_mesh": 0.0, "parting_C4–H5_Å": 1.63, "bonded": "Rh to 3 Rh; C to 1 Rh (×3); H to 1 Rh"}, "after": {"eV_against_the_top_on_the_structures_mesh": -0.37, "parting_C4–H5_Å": 2.79, "bonded": "Rh to 3 Rh; C to 1 Rh (×3); H to 3 Rh"}}, "at_the_top": {"bonds_to_the_slab_Å": {"Rh1–Rh(s)": [2.53, 2.68, 2.83], "C4–Rh(s)": [2.07], "H5–Rh(s)": [1.6], "C12–Rh(s)": [2.01], "C14–Rh(s)": [1.98]}, "own_bonds_Å": {"Rh1–C2": 2.29, "Rh1–C4": 2.37, "C2–C4": 1.46, "Rh1–C6": 2.29, "C4–C6": 1.45, "Rh1–C8": 2.26, "C6–C8": 1.44, "Rh1–C10": 2.26, "C2–C10": 1.44, "C8–C10": 1.42, "Rh1–C12": 2.02, "C12–O13": 1.17, "Rh1–C14": 2.08, "C14–O15": 1.17}, "bader_charge_e": 0.01, "bader_charges_e": {"Rh1": 0.45, "C2": -0.09, "C4": -0.16, "C6": -0.09, "C8": -0.07, "C10": -0.07, "C12": 0.86, "O13": -1.07, "C14": 0.86, "O15": -1.07}, "work_function_eV": {"the_layer_alone": 6.08, "with_it": 5.36}, "wavenumbers_cm-1": "693i 55 67 80 104 129 156 186 210 222 223 277 295 315 334 372 397 416 434 460 482 544 562 790 795 808 817 860 894 1002 1013 1047 1091 1146 1258 1300 1353 1405 1834 1851 1902 3126 3138 3145 3156", "to_the_nearest_spectators_Å": ["H7–O(l) 2.23", "H3–O(l) 2.56", "O13–O(l) 2.83"], "structure_Å": "Rh1 0.00 0.00 2.12; C2 1.50 1.61 2.76; H3 1.45 2.66 2.46; C4 2.30 0.59 2.10; H5 3.83 0.99 1.75; C6 2.07 -0.61 2.90; H7 2.51 -1.58 2.72; C8 1.20 -0.30 4.01; H9 0.89 -1.00 4.78; C10 0.85 1.07 3.92; H11 0.21 1.62 4.60; C12 -0.95 -1.78 2.10; O13 -1.40 -2.51 2.90; C14 -1.90 0.84 2.17; O15 -2.59 1.23 3.04; Rh(s) -1.94 0.72 0.19; Rh(s) -0.68 -1.63 0.11; Rh(s) 0.70 0.74 -0.20; Rh(s) 3.28 0.68 0.28; O(l) 2.17 -3.21 1.24; O(l) 3.37 3.82 1.22; O(l) -0.74 -4.72 1.25"}}, "doubts": ["Some of these results are doubtful; see the notes after them."], "notes_on_the_results": {"doubts": ["On PET-MAD 7 of 64 starts of RhCp(CO)2* on the clean face broke up, so it may split as it lands. Its state is only the lowest that stayed whole."]}, "run_times": ["a search for a fragment's layers with the learned potential PET-MAD (133 atoms): 1,316 s on 16 vCPUs (AMD EPYC).", "anneals by molecular dynamics, and relaxations with a learned potential, and not DFT (108 atoms): 112 s on one shared H100.", "relaxations with a learned potential, and not DFT (108 atoms): 1 s on one shared H100.", "rev-vdW-DF2 relaxation of a slab in our DFT code, 4 runs (108 atoms): 73 to 109 s each on 16 vCPUs (AMD EPYC).", "rev-vdW-DF2 single point on a slab in our DFT code, with a search for lower electronic states, 3 runs (108 atoms): 47 to 1,023 s each on 16 vCPUs (AMD EPYC).", "a search for a fragment's poses with the learned potential PET-MAD (115 atoms): 945 s on 16 vCPUs (AMD EPYC).", "a search for a step's saddles with the learned potential PET-MAD, 2 runs (115 to 123 atoms): 1,425 to 1,608 s each on 16 vCPUs (AMD EPYC).", "a search for a fragment's poses among spectators with the learned potential PET-MAD (123 atoms): 1,003 s on 16 vCPUs (AMD EPYC).", "rev-vdW-DF2 search for a saddle and its ends in our DFT code, with the learned potential PET-MAD choosing the steps (123 atoms): 2,712 s on 16 vCPUs (AMD EPYC).", "r²SCAN+rVV10 single point on a slab in our DFT code, with a search for lower electronic states, 2 runs (108 to 123 atoms): 278 to 373 s each on 16 vCPUs (AMD EPYC).", "optB88-vdW single point on a slab in our DFT code, with a search for lower electronic states, 2 runs (108 to 123 atoms): 90 to 226 s each on 16 vCPUs (AMD EPYC).", "RPBE single point on a slab in our DFT code, with a search for lower electronic states, 2 runs (108 to 123 atoms): 76 to 154 s each on 16 vCPUs (AMD EPYC).", "a run of our DFT code that needed more memory (123 atoms): 1,015 s on 16 vCPUs (AMD EPYC).", "rev-vdW-DF2 single point on a slab in our DFT code, with a search for lower electronic states (123 atoms): 630 s on 32 vCPUs (AMD EPYC).", "rev-vdW-DF2 force constants of an adsorbate by finite differences in our DFT code, 3 runs (123 atoms): 1,357 to 1,643 s each on 16 vCPUs (AMD EPYC)."]}